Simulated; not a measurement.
{"property": "binding of a point defect to a dislocation", "host": "SiC", "host_structure": "zinc-blende", "dislocation": "90° Shockley partial", "burgers_vector": "1/6⟨112⟩, 1.78 Å long", "line": "⟨110⟩", "glide_plane": "{111}", "core": "Si core", "form": "glide set, with the double-period reconstruction", "defect": "interstitial Ni", "series": ["Interstitials at the 90° Shockley partial (Si core; double period) in 3C-SiC, by defect", "Interstitial Ni at the dislocations of 3C-SiC, by dislocation"], "definition": "The defect's energy in the perfect crystal less that at its best place found at the core, each over the same cell without it, so that a positive value means attraction. The defect is defined by the atoms added and removed, and may take any shape. The main value has the Fermi level at the middle of each method's own gap, and on each side the charge that HSE06 makes stable there, among those found. The cores' own bands keep their filling.", "cell": "A periodic cell of 576 atoms, 12.3 Å long along the line, has two straight dislocations of opposite sign, joined by a ribbon of intrinsic stacking fault. Each lies 15 Å from the nearest other, and the cell was strained to cancel its mean stress, except along the line. The two cores are chemically unlike. One dislocation takes the defect.", "method": "Plane-wave PAW DFT in our DFT code, at 0 K, with no vibrations or spin–orbit coupling. Every run has a cutoff of 330 eV (the middle of its fade, and below the program's default for many elements) and Gaussian smearing of 0.01 eV. r²SCAN relaxed the structures, at its own lattice. The values in HSE06 and a dielectric-dependent r²SCAN hybrid (15.3% exact exchange, which is 1/ε∞ in r²SCAN) are single points on those. Each supercell's energy follows our DFT code's search for lower electronic states, magnetic ones included. The reference is a perfect supercell of 576 atoms with the same length along the line. Forces are under 0.02 eV/Å, at the k-point (¼, ¼, ¼). Charged cells have Kumagai and Oba's correction, with r²SCAN's static permittivity (a mean of 9.8), and the two cells are aligned by the potential at the atoms farthest from the cores. A charge counts only where our own test finds its carriers bound to the defect, and not spread through the cell or along a core. A carrier that only a hybrid's own relaxation would trap is missed.", "search": "At the core the learned potential PET-OMat made 96 relaxations, from unlike hollows and other places and from random leaps. At each charge of the main search another learned potential relaxed 76 starts. In 224 more in all, the interstitial had changed places with a near atom. DFT relaxed 18 structures: the lowest of those, and at other charges its own lowest and some with a bond opened. The perfect crystal was searched likewise, with 4 in DFT.", "known_errors": "This kind of calculation missed its small check against measurements. In Si, r²SCAN binds neutral O 44% and neutral B 90% more strongly than measured, and neutral Au 53% more weakly, though measurements average over sites. A weaker check of sites, mostly against images of nitride alloys, passed with 9 of 10: in eight cases in GaN, AlN and diamond (four from one experiment) r²SCAN puts the solute on the observed side of the core, as its size alone would, and in GaN it picks the dislocation that gathers more Al, but not the one that gathers more Mg. Binding energies in other hosts, and the charge levels, are unchecked. In 15 repeats, a cell with 1.8 times the atoms changed r²SCAN's binding by 0.025 eV (3%) on average, and by up to 0.08 eV (20%) for a charged dopant in GaAs. In 5, a longer line changed it by 0.016 eV (1%) on average. In 29 random cases, two searches from different seeds, one twice as wide and neither with exchanges of atoms, gave main values within 0.05 eV in 25. For a vacancy and an interstitial in SiC they differed by 0.6 and 0.7 eV (19 and 66%). In 6 cases the energy at some charge differed by over 0.1 eV, so the other charges and the levels are less sure. On 67 bindings in 14 semiconductors, r²SCAN in VASP differed by 0.024 eV (2%) on average, and at most by 0.18 eV (43%), for Cu in InP. That leaves out five in which VASP ended in another spin state, and those in which it gave no value. In 58 tests of r²SCAN, PBEsol and RPBE on small cells, these settings gave forces within 0.5% of those at 600 eV with the default cores.", "charge": {"at_the_core": 1, "in_the_perfect_crystal": 0}, "binding_energy_eV": {"r²SCAN": 1.49, "HSE06": 1.74, "dielectric-dependent r²SCAN hybrid": 1.69}, "agreement": "All find attraction. They span 0.25 eV, or 15% of their mean size.", "by_charge": {"+3": {"r²SCAN at the core": "3 C + 4 Si at 2.02–2.33 Å, 1.0 μB, but not stable while the clean core is neutral, so the core itself may hold these carriers", "r²SCAN in the perfect crystal": "not calculated"}, "+2": {"r²SCAN at the core": "3 C + 4 Si at 2.02–2.33 Å, 0.0 μB", "r²SCAN in the perfect crystal": "4 C + 6 Si at 1.93–2.32 Å, 2.0 μB, and metastable, as freeing carriers to a band gains 0.18 eV"}, "+1": {"r²SCAN at the core": "4 C + 4 Si at 2.03–2.43 Å, 1.0 μB", "r²SCAN in the perfect crystal": "4 C + 5 Si at 1.91–2.32 Å, 1.0 μB", "binding_eV": {"r²SCAN": 2.12, "HSE06": 2.15}}, "0": {"r²SCAN at the core": "3 C + 5 Si at 2.05–2.51 Å, 0.0 μB", "r²SCAN in the perfect crystal": "4 C + 6 Si at 1.98–2.26 Å, 0.0 μB", "binding_eV": {"r²SCAN": 1.31, "HSE06": 1.31}}, "−2": {"r²SCAN at the core": "leaves electrons in a band", "r²SCAN in the perfect crystal": "not calculated"}}, "charge_levels": {"about": "Transitions between the charges that count, in eV above the perfect crystal's valence edge, so with no shallow, hydrogen-like ones. HSE06 has only the charges that r²SCAN makes stable, or nearly so, in or near its gap, at the core or in the crystal. The core's are given only within the window in which the clean core stays neutral, as judged by the clean array's bands and by opening a bond to trap two carriers.", "r²SCAN": {"crystal's_gap": 1.72, "in_the_perfect_crystal": {"+1/0": 0.23}, "window": [0.52, 1.72], "at_the_core": {"+2/+1": 0.64, "+1/0": 1.04}, "binding_eV_with_the_Fermi_level_at_the_window's_ends": [1.95, 1.31]}, "HSE06": {"crystal's_gap": 2.23, "in_the_perfect_crystal": {"+1/0": 0.7}, "window": [0.64, 2.23], "at_the_core": {"+2/+1": 0.84, "+1/0": 1.54}, "binding_eV_with_the_Fermi_level_at_the_window's_ends": [2.35, 1.31]}}, "by_place": {"about": "r²SCAN's binding at each unlike place that it relaxed, with the charge 0 there and in the perfect crystal.", "columns": ["x from the core's middle (Å)", "y", "the clean site's volume (% over the crystal's)", "nearest atoms", "binding (eV)"], "rows": [[-1.4, -0.6, 7.1, "3 C + 5 Si at 2.05–2.51 Å", 1.31], [1.2, -0.6, 3.0, "2 C + 4 Si at 1.98–2.31 Å", 1.29], [1.0, -0.5, 7.3, "4 C + 4 Si at 2.03–2.32 Å", 1.23], [-1.0, -2.8, 7.3, "4 C + 4 Si at 1.94–2.40 Å", 0.92], [0.4, 1.5, 3.3, "4 C + 4 Si at 1.97–2.44 Å", 0.05], [0.8, -0.4, 7.6, "4 C + 4 Si at 2.06–2.44 Å", -0.08]]}, "structures_in_r²SCAN": {"about": "Of the main states. Atoms are given in Å from the guest, with z along the line, and at the core y normal to {111}. The crystal's nearest neighbours are 1.89 Å apart. An interstitial's clean site is the six nearest atoms of the clean cell. A Löwdin charge depends on its basis, and suits only a comparison of the two places.", "clean_core": {"period_ang": 6.16, "in_6.16_ang_of_line": {"rings_of_3_4_5_or_7_atoms": {"5": 4, "7": 8}, "atoms_without_their_four_usual_neighbours": {"Si bonded to 3 C and 1 Si": 4}}, "shortest_and_longest_bonds_ang": {"Si–C": [1.84, 2.04], "Si–Si": [2.34, 2.34]}, "least_and_greatest_bond_angle_deg": [94, 134]}, "at_the_core": {"ang_from_the_core's_middle": 1.0, "side": "level with its middle", "clean_site's_Voronoi_volume_percent_over_the_crystal's": 8.0, "electron's_potential_energy_at_the_clean_site_over_the_far_atoms'_eV": -0.1, "nearest_atoms": "4 C + 4 Si at 2.03–2.43 Å", "host_atoms_that_moved_over_0.3_bonds": 0, "Lowdin_charge_e": 0.71, "moment_added_to_the_cell_muB": 1.0, "guest's_Hirshfeld_moment_muB": 0.42, "charge_correction_eV": 0.09, "atoms": ["Ni 0.00 0.00 0.00", "C -1.83 0.33 0.82", "C 1.97 0.34 -0.55", "Si 1.38 1.18 1.11", "C -0.26 -2.12 -0.60", "Si -1.58 1.21 -1.02", "Si -1.36 -1.58 0.96", "Si 1.72 -1.58 -0.57", "C -0.56 0.36 -2.33", "Si -0.89 1.14 2.20", "Si 1.24 0.99 -2.16", "Si -1.07 -1.49 -2.21", "C -0.24 -2.14 2.43", "C -1.22 2.98 -0.67", "C 2.11 0.34 2.56", "Si 1.69 -1.53 2.48"]}, "in_the_perfect_crystal": {"nearest_atoms": "4 C + 6 Si at 1.98–2.26 Å", "host_atoms_that_moved_over_0.3_bonds": 0, "Lowdin_charge_e": 0.7, "moment_added_to_the_cell_muB": 0.0, "relaxation_volume_from_the_cell's_pressure_ang3": 8.5, "atoms": ["Ni 0.00 0.00 0.00", "C -0.94 0.66 -1.62", "C -0.94 0.66 1.62", "C 1.87 0.66 0.00", "C 0.00 -1.99 0.00", "Si 0.92 1.31 -1.60", "Si 0.92 1.31 1.60", "Si -0.92 -1.31 -1.60", "Si -0.93 -1.31 1.60", "Si 1.85 -1.31 0.00", "Si -1.85 1.31 0.00"]}}, "run_times": ["r²SCAN relaxation of the host alone in the dipole's cell, with a search for lower electronic states, in our DFT code (576 atoms): 19 s on one H100.", "a search of a defect's sites and shapes, with the learned potential PET-OMat, 2 runs (576 atoms): 353 to 488 s each on 16 vCPUs (AMD EPYC).", "r²SCAN relaxation of the defect in the dipole's cell, with a search for lower electronic states, in our DFT code, 18 runs (577 atoms): 24 to 59 s each on one H100.", "relaxations with a learned potential, and not DFT, 16 runs (577 atoms): 7 to 29 s each on one shared H100.", "r²SCAN relaxation of the host after the guest has left, in the dipole's cell, with a search for lower electronic states, in our DFT code, 4 runs (576 atoms): 19 to 22 s each on one H100.", "HSE06 single point of the defect in the dipole's cell, with a search for lower electronic states, in our DFT code, 4 runs (577 atoms): 38 to 49 s each on one H100.", "HSE06 single point of the host alone in the dipole's cell, with a search for lower electronic states, in our DFT code (576 atoms): 29 s on one H100.", "r²SCAN relaxation of carriers that the clean core traps, in the dipole's cell, with a search for lower electronic states, in our DFT code, 2 runs (576 atoms): 20 to 21 s each on one H100.", "HSE06 single point of carriers that the clean core traps, in the dipole's cell, with a search for lower electronic states, in our DFT code (576 atoms): 29 s on one H100.", "dielectric-dependent r²SCAN hybrid single point of the defect in the dipole's cell, with a search for lower electronic states, in our DFT code (577 atoms): 53 s on one H100.", "dielectric-dependent r²SCAN hybrid single point of the host alone in the dipole's cell, with a search for lower electronic states, in our DFT code (576 atoms): 43 s on one H100.", "r²SCAN relaxation of the host alone in the perfect supercell, with a search for lower electronic states, in our DFT code (576 atoms): 245 s on 16 vCPUs (AMD EPYC).", "r²SCAN relaxation of the defect in the perfect supercell, with a search for lower electronic states, in our DFT code, 4 runs (577 atoms): 22 to 64 s each on one H100.", "HSE06 single point of the defect in the perfect supercell, with a search for lower electronic states, in our DFT code, 3 runs (577 atoms): 41 to 115 s each on one H100.", "HSE06 single point of the host alone in the perfect supercell, with a search for lower electronic states, in our DFT code (576 atoms): 29 s on one H200.", "dielectric-dependent r²SCAN hybrid single point of the defect in the perfect supercell, with a search for lower electronic states, in our DFT code (577 atoms): 48 s on one H100.", "dielectric-dependent r²SCAN hybrid single point of the host alone in the perfect supercell, with a search for lower electronic states, in our DFT code (576 atoms): 36 s on one H200."]}